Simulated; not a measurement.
{"step": "hfac* + O* → CF3C(O)CC(CF3)O* + OH*", "abbreviations": {"hfac": "hexafluoroacetylacetonate, C5HO2F6"}, "face": "Rh(100)", "about": "Part of a network of reactions for the thermal atomic layer deposition of Rh on itself. The slab was cut from the crystal at rev-vdW-DF2's lattice (a = 3.811 Å), and is 7.6 Å thick, with its lowest 60% of atoms held. In rev-vdW-DF2 its surface energy is 14% above that of the lowest face that was tried, (111). In rev-vdW-DF2's tests of this slab with Cl, CO and an adatom, a finer k-mesh than the energies' moved an energy of adsorption by up to 0.01 eV (0.6%), a wider cell (where the site was the same) by 0.007 eV (0.4%), and more held layers by 0.02 eV (1.1%), where the percentages are of those energies' mean size.", "method": "Plane-wave PAW DFT in our DFT code. rev-vdW-DF2 made the structures and vibrations, from starts that learned potentials proposed, and r²SCAN+rVV10, optB88-vdW and RPBE are single points on those structures. optB88-vdW is close kin to rev-vdW-DF2, so their agreement shows little, and RPBE has no dispersion, so it binds large fragments too weakly. A star marks what is adsorbed. Each fragment is alone in its cell on a clean face, where a film that grows is crowded and rough. Energies are electronic, with no zero-point energy unless they say so. The slab is Rh125, with its lowest 75 atoms held, in a cell of 1.82 nm² by 25 Å, with a dipole correction. Its k-mesh is 2×2 shifted for structures and 3×3 shifted for energies, which are extrapolated from a Gaussian smearing of 0.2 eV. Each energy had a search for lower electronic states. rev-vdW-DF2's also tested for a magnet, and the other methods have spin only where it found one. Wavenumbers are with the slab held still, so by the reduced mass the stretch of a bond to one of its atoms is too low, by up to about half where that atom is much the lighter. Reactants and products are each at their lowest found, and apart, from runs that aren't among those timed here. Atoms count as bonded within 1.22 times the sum of their covalent radii plus 0.1 Å, and hollows of different stacking aren't told apart.", "search": "The learned potential PET-MAD began 18 scans and 40 guesses with the bonds half made, and refined the lowest, which it also tried at 24 other places. Another learned potential climbed from 32 copies of the lowest tops. DFT tried 2 of the lowest paths, and a lower one may exist. Moves between sites and conformers are taken to be faster than the step. One calculator jumped between all these structures, which is the likely cause of any warning on its trajectory's energy.", "known_errors": ["Against 15 barriers of small molecules on Ru, Rh, Ir and NiAl, derived from measurements (three are those of functionals that match molecular beams, one of them RPBE), the mean absolute error was 0.41 eV (46% of the mean size) in rev-vdW-DF2, 0.50 (55%) in r²SCAN+rVV10, 0.35 (39%) in optB88-vdW and 0.16 (18%) in RPBE. On average rev-vdW-DF2 put the 7 from the gas 0.56 eV (77%) too low, the 5 splittings on the surface 0.29 eV (31%) too low and the 3 recombinations 0.28 eV (22%) too high. In rev-vdW-DF2, 29 differences between them of over 0.2 eV (0.87 on average) were 58% off, and 86% had the right sign. So rev-vdW-DF2 missed our pass mark (0.2 eV and 25%, with differences under 50% off and 85% right in sign). RPBE met it. Trends between faces are barely tested. No measured case had a halogen, a precursor or a large ligand, or was on Mo or a silicide.", "A random 162 steps were searched again on PET-MAD alone, about three times as hard and from another seed. In rev-vdW-DF2 its top was over 0.1 eV lower (about 14% of a typical barrier) in 24, and that much higher in 11. Only 10 of the lower ones were converged saddles that lead to the products, and those were at most 0.5 eV lower.", "As a test of the program alone, VASP made r²SCAN+rVV10 single points on the same structures for 1099 steps of smaller fragments without spin. Its barriers differed from our DFT code's by a mean 0.004 eV (0.6% of their mean size), and by at most 0.03."], "outcome": "The top is a saddle that was converged on DFT's forces, with a negative curvature along its mode. DFT relaxations from its two sides gave the structures before and after it. Those could stop at 0.05 eV/Å, so either may be a shelf and no true minimum.", "top_above_the_reactants_eV": {"rev-vdW-DF2": 1.16, "r²SCAN+rVV10": 1.28, "optB88-vdW": 1.22, "RPBE": 1.19, "range": "0.12 eV, 10% of their mean size (0.12 eV without RPBE)"}, "reaction_energy_eV": {"rev-vdW-DF2": -0.29, "r²SCAN+rVV10": -0.35, "optB88-vdW": -0.24, "RPBE": -0.3, "range": "0.11 eV, 37% of their mean size (0.11 eV without RPBE)", "signs": "agree"}, "rates": {"about": "By transition-state theory, at kT/h over the highest in free energy of the top and the two sides, with no tunnelling, diffusion or count of equivalent paths. Where two fragments meet, a constant is per site, and is to be multiplied by both coverages. The adsorbate's atoms vibrate harmonically on a rigid slab, with imaginary modes and those under 50 cm⁻¹ raised to that, which understates the entropy of what is loosely bound.", "°C": [200, 300, 400], "forward": {"rev-vdW-DF2_zero_point_change_to_the_top_eV": -0.13, "rev-vdW-DF2_prefactor_over_the_top_at_300_°C_per_s": "3.2e+12", "log10_rate_constant_per_s": {"rev-vdW-DF2": [1.5, 3.4, 4.8], "r²SCAN+rVV10": [0.2, 2.3, 3.9], "optB88-vdW": [0.8, 2.9, 4.3], "RPBE": [1.2, 3.2, 4.6], "range": [1.3, 1.1, 0.9], "range_without_RPBE": [1.3, 1.1, 0.9]}}, "backward": {"rev-vdW-DF2_zero_point_change_to_the_top_eV": -0.14, "rev-vdW-DF2_prefactor_over_the_top_at_300_°C_per_s": "1.9e+12", "log10_rate_constant_per_s": {"rev-vdW-DF2": [-1.7, 0.7, 2.5], "r²SCAN+rVV10": [-3.6, -0.8, 1.1], "optB88-vdW": [-1.8, 0.7, 2.4], "RPBE": [-2.1, 0.4, 2.2], "range": [1.9, 1.5, 1.4], "range_without_RPBE": [1.9, 1.5, 1.4]}}}, "in_rev-vdW-DF2": {"apart": {"hfac*": "O to 1 Rh (×2); C to 1 Rh (×2); C to 2 Rh", "O*": "O to 4 Rh", "OH*": "O to 2 Rh", "CF3C(O)CC(CF3)O*": "O to 2 Rh (×2); C to 1 Rh (×2); C to 2 Rh"}, "along_the_path": {"before": {"eV_against_the_top_on_the_structures_mesh": -1.05, "parting_C3–H4_Å": 1.09, "forming_H4–O15_Å": 2.3, "bonded": "O to 1 Rh (×2); C to 1 Rh (×2); C to 2 Rh; O to 2 Rh"}, "top": {"eV_against_the_top_on_the_structures_mesh": 0.0, "parting_C3–H4_Å": 1.58, "forming_H4–O15_Å": 1.1, "bonded": "O to 1 Rh (×2); C to 1 Rh (×2); C to 2 Rh; O to 2 Rh"}, "after": {"eV_against_the_top_on_the_structures_mesh": -0.12, "parting_C3–H4_Å": 2.49, "forming_H4–O15_Å": 0.98, "bonded": "O to 1 Rh (×2); C to 1 Rh (×2); C to 2 Rh; O to 2 Rh"}}, "at_the_top": {"bonds_to_the_slab_Å": {"O1–Rh(s)": [2.02], "C2–Rh(s)": [2.11], "C3–Rh(s)": [2.2, 2.21], "C5–Rh(s)": [2.11], "O6–Rh(s)": [2.02], "O15–Rh(s)": [2.01, 2.01]}, "own_bonds_Å": {"O1–C2": 1.33, "C2–C3": 1.48, "C3–C5": 1.48, "C5–O6": 1.33, "C5–C7": 1.54, "C7–F8": 1.36, "C7–F9": 1.35, "C7–F10": 1.35, "C2–C11": 1.54, "C11–F12": 1.36, "C11–F13": 1.35, "C11–F14": 1.35}, "bader_charge_e": -1.63, "bader_charges_e": {"O1": -0.95, "C2": 0.61, "C3": -0.32, "C5": 0.61, "O6": -0.95, "C7": 1.76, "F8": -0.63, "F9": -0.64, "F10": -0.61, "C11": 1.76, "F12": -0.63, "F13": -0.61, "F14": -0.64, "O15": -0.87}, "work_function_eV": {"clean": 5.37, "with_it": 5.83}, "d_band_centre_of_the_bonded_atoms_when_clean_eV": -1.69, "largest_move_of_a_slab_atom_Å": 0.1, "wavenumbers_cm-1": "474i 44 48 55 60 60 70 100 161 204 210 212 232 290 293 346 356 379 379 451 457 476 490 508 542 557 601 616 646 714 721 764 923 976 1046 1055 1074 1098 1114 1145 1149 1182 1192 1224 1322", "structure_Å": "O1 0.00 0.00 2.00; C2 0.11 1.32 2.03; C3 1.39 2.02 1.77; H4 1.39 3.59 1.84; C5 2.67 1.32 2.03; O6 2.78 0.00 2.00; C7 3.60 1.94 3.08; F8 4.89 1.55 2.88; F9 3.58 3.29 3.08; F10 3.24 1.52 4.31; C11 -0.83 1.94 3.08; F12 -2.12 1.55 2.88; F13 -0.47 1.52 4.31; F14 -0.81 3.29 3.08; O15 1.39 4.65 1.52; Rh(s) 0.00 -0.62 0.08; Rh(s) -0.02 2.09 0.07; Rh(s) 2.79 2.09 0.07; Rh(s) 2.77 -0.62 0.08; Rh(s) 0.00 4.82 0.08; Rh(s) 2.78 4.82 0.08"}}, "notes": ["Whatever has over nine atoms other than H is in a wider cell than the rest. Each energy is taken against its own cell's clean slab."], "run_times": ["a search for a fragment's poses with the learned potential PET-MAD (139 atoms): 1,335 s on 16 vCPUs (AMD EPYC).", "a search for a step's saddles with the learned potential PET-MAD (140 atoms): 3,519 s on 16 vCPUs (Intel Xeon).", "rev-vdW-DF2 search for a saddle and its ends in our DFT code, with the learned potential PET-MAD choosing the steps (140 atoms): 1,580 s on 16 vCPUs (AMD EPYC).", "rev-vdW-DF2 relaxation of a slab in our DFT code (125 atoms): 209 s on 16 vCPUs (Intel Xeon).", "a run of our DFT code that needed more memory, 2 runs (125 to 140 atoms): 242 to 912 s each on 16 vCPUs (AMD EPYC, Intel Xeon).", "rev-vdW-DF2 single point on a slab in our DFT code, with a search for lower electronic states, 2 runs (125 to 140 atoms): 459 to 1,073 s each on 32 vCPUs (AMD EPYC, Intel Xeon).", "r²SCAN+rVV10 single point on a slab in our DFT code, with a search for lower electronic states, 2 runs (125 to 140 atoms): 509 to 561 s each on 16 vCPUs (AMD EPYC, Intel Xeon).", "optB88-vdW single point on a slab in our DFT code, with a search for lower electronic states, 2 runs (125 to 140 atoms): 151 to 167 s each on 16 vCPUs (AMD EPYC).", "RPBE single point on a slab in our DFT code, with a search for lower electronic states, 2 runs (125 to 140 atoms): 154 to 285 s each on 16 vCPUs (AMD EPYC, Intel Xeon).", "rev-vdW-DF2 single point on a slab in our DFT code, with a search for lower electronic states (125 atoms): 210 s on 16 vCPUs (Intel Xeon).", "searches for saddles and their ends with a learned potential, and not DFT (140 atoms): 25 s on one shared H100.", "rev-vdW-DF2 force constants of an adsorbate by finite differences in our DFT code, 3 runs (140 atoms): 1,921 to 4,754 s each on 16 vCPUs (Intel Xeon)."]}